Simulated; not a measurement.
{"formula": "Gd3BiO4I4", "space_group": "Amm2", "property": "orbital make-up of the electronic states", "method": {"name": "r²SCAN+rVV10, with Löwdin's projections of the states", "program": "our DFT code", "known_error": "In our tests on 61 crystals, our DFT code and VASP agreed within 0.05 eV on a centre and 1 point on a share nine times in ten, but another choice of orbitals often changes a share by 10 to 60% of itself, and typically moves a centre by 0.1 eV, or by 0.3 for an early metal's d and 0.7 for a metal's p."}, "notes": ["Our DFT code projects the states on free atoms' orbitals, made orthogonal by Löwdin's method, and our own script averages over energy, so counts and shares are approximate.", "A shell's centre is the mean energy of the middle 80% of its filled states, over all its element's atoms, and its marks are the means around their 10% and 90% points. Its count includes its share of the bonds, so a formally empty shell has one too.", "What a shell has below the lowest energy that is counted, as in the 2s bands of N, O and F, is left out, so its count can be short.", "r²SCAN puts Gd's filled 4f states about 3 eV too high, and its empty ones too low.", "Energies are from the valence-band top, and states are counted down to −12 eV, or −17 for Bi 6s. A shell may have gaps between its marks, so its centre is a mean and needn't be a level. Weight in a distant band can pull a mark far out, and the centre too.", "The shares of the highest filled and the lowest empty state are means over any states that are degenerate with them. Those within 0.3 eV can differ, since a flatter band nearby can outweigh that state.", "The rest of the states lies in shells that aren't named, such as most elements' outer s, or in no orbital, as between the atoms. Most metals' empty p shells aren't projected on, so their neighbours' counts and shares take in part of that weight.", "The d shell of Gd is wide enough to take in part of the neighbours' states, so its weight in the filled states can be too high.", "These states are calculated without spin–orbit coupling, which would split Bi 6p, Gd 4f and I 5p.", "The remaining notes are on the crystal's structure and ground state.", "Without spin–orbit coupling, a wide gap in r²SCAN+rVV10 of an oxide of Bi is typically within about 10% of the measured edge of absorption.", "With spin–orbit coupling a gap in r²SCAN+rVV10 is usually too narrow, so it needn't be nearer the real one than the gap without.", "r²SCAN+rVV10 can choose the wrong magnetic order, or give one to a crystal that really has none."], "caution": "The crystal's structure or ground state is in some doubt; see the notes after the results.", "structure": {"cell": {"a": 3.966, "b": 7.95, "c": 18.392}, "sites": [["Gd", "2a", 0, 0, 0], ["Gd", "4e", 0.5, 0.2484, 0.1241], ["Bi", "2a", 0, 0, 0.4988], ["O", "2b", 0.5, 0, 0.063], ["O", "2b", 0.5, 0, 0.5629], ["O", "4d", 0, 0.2482, 0.5627], ["I", "2a", 0, 0, 0.2254], ["I", "2a", 0, 0, 0.7244], ["I", "4e", 0.5, 0.2404, 0.8978]], "relaxed_in": "r²SCAN+rVV10", "starting_structure": "a calculated one, made by putting other elements into a structure from the Materials Project or the Crystallography Open Database and relaxing it with the learned potential PET-OMat"}, "values": {"filled_shells": {"Gd 5d": {"electrons_per_atom": 1.4, "centre_eV": -3.12, "lower_mark_eV": -7.2, "upper_mark_eV": -1.2}, "Gd 4f": {"electrons_per_atom": 7.1, "centre_eV": -3.63, "lower_mark_eV": -4.0, "upper_mark_eV": -3.1}, "Bi 6s": {"electrons_per_atom": 1.8, "centre_eV": -8.75, "lower_mark_eV": -10.5, "upper_mark_eV": -1.5}, "Bi 6p": {"electrons_per_atom": 1.5, "centre_eV": -3.95, "lower_mark_eV": -6.3, "upper_mark_eV": -1.6}, "O 2p": {"electrons_per_atom": 4.9, "centre_eV": -3.0, "lower_mark_eV": -4.6, "upper_mark_eV": -1.5}, "I 5p": {"electrons_per_atom": 5.3, "centre_eV": -1.45, "lower_mark_eV": -3.0, "upper_mark_eV": -0.4}}, "shares_within_0.3_eV_of_the_valence_band_top_percent": {"I 5p": 85, "O 2p": 7, "Gd 5d": 3, "Bi 6s": 3, "Bi 6p": 1, "Gd 4f": 1, "the rest": 1}, "shares_within_0.3_eV_of_the_conduction_band_bottom_percent": {"Gd 4f": 90, "Gd 5d": 3, "Bi 6p": 3, "I 5p": 1, "O 2p": 1, "the rest": 2}, "shares_of_the_highest_filled_state_percent": {"I 5p": 95, "Gd 5d": 2, "O 2p": 1, "Gd 4f": 1, "the rest": 1}, "shares_of_the_lowest_empty_state_percent": {"Bi 6p": 34, "Gd 4f": 33, "Gd 5d": 17, "O 2p": 4, "I 5p": 2, "the rest": 11}}, "ground_state": {"method": "r²SCAN+rVV10", "program": "our DFT code", "energy_above_hull_meV_per_atom": 5, "magnetic_order": "antiferromagnetic", "kind_of_order_is_decided_in_this_method": false}, "notes_on_the_results": {"notes": ["The remaining notes are on the crystal's structure and ground state.", "The magnetic order is undecided, since the lowest states are too close to rank with confidence.", "The gap depends on the order: in r²SCAN+rVV10 and on the same k-points, another state, with a net moment of 7.0 μB per formula unit, has a gap that is 0.07 eV narrower.", "The ground state's band edges weren't searched for again with spin–orbit coupling, so its gap with that may be too wide."]}, "run_times": {"this_property": ["Our DFT code, r²SCAN+rVV10 single point with density of states (24 atoms, 63 k-points, 336-point k-mesh for the density of states, spin-polarised): 18 min on 16 vCPUs (Intel Xeon)."]}}